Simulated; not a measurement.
{"formula": "V3O6(AsO4)", "space_group": "P-4m2", "property": "effective masses", "method": {"name": "r²SCAN+rVV10 without spin–orbit coupling or phonons, as the bare bands' conductivity masses, averaged over each edge's carriers at 300 K", "program": "The DFT code and BoltzTraP2 26.3.1"}, "notes": ["A carrier's mass is the harmonic mean over directions.", "The distance to the next band is the least at one k-point, among the states within 0.1 eV of the edge.", "The remaining notes are on the crystal's structure and ground state.", "The gap in r²SCAN+rVV10 is typically 20 to 30% too narrow, by our tests."], "caution": "Some of these results are doubtful; see the notes after them.", "values": {"electron_mass_mₑ": 6.3, "electron_masses_by_direction_mₑ": {"in the ab plane": 4.5, "along c": 29}, "electron_density_of_states_mass_mₑ": 7.4, "effective_density_of_conduction_states_at_300_K_per_cm3": 5e+20, "conduction_bottom_at": "Γ", "distance_to_the_next_conduction_band_eV": 0.27, "hole_mass_mₑ": 2.0, "hole_masses_by_direction_mₑ": {"in the ab plane": 1.6, "along c": 3.7}, "hole_density_of_states_mass_mₑ": 2.1, "effective_density_of_valence_states_at_300_K_per_cm3": 7.4e+19, "valence_top_at": "Γ", "distance_to_the_next_valence_band_eV": 0.86}, "structure": {"cell": {"a": 6.43, "c": 4.169}, "sites": [["V", "1a", 0, 0, 0], ["V", "2g", 0, 0.5, 0.1358], ["As", "1b", 0.5, 0.5, 0], ["O", "2g", 0, 0.5, 0.7573], ["O", "4j", 0.2169, 0, 0.7646], ["O", "4k", 0.2869, 0.5, 0.2358]], "relaxed_in": "r²SCAN+rVV10", "starting_structure": "a calculated one, made by putting other elements into a structure from the Materials Project or the Crystallography Open Database and relaxing it with the learned potential PET-OMat"}, "ground_state": {"method": "r²SCAN+rVV10", "program": "dft", "energy_above_hull_meV_per_atom": 18, "magnetic_order": "none"}, "notes_on_the_results": {"on_the_method": {"known_error": "We have no test on bands as narrow as its electrons', whose masses depend strongly on the functional, and whose real carriers often hop as small polarons, while in our tests the holes' masses of nine semiconductors were 13% off HSE06's."}}, "run_times": {"this_property": ["r²SCAN+rVV10 single point with band energies, 2 runs (14 atoms, 48 k-points): 12 s (bands at 42 k-points) and 17 s (bands at 35 k-points) on 4 vCPUs (AMD EPYC).", "r²SCAN+rVV10 single point with band energies, 3 runs (14 atoms, 48 k-points): from 10 s (bands at 166 k-points) to 14 s (bands at 320 k-points) on 16 vCPUs (AMD EPYC), summing to 35 s.", "BoltzTraP2, band interpolation and Boltzmann transport (14 atoms, 5 bands, 219 irreducible k-points): 4 s on 4 vCPUs (AMD EPYC).", "Together these used 12 vCPU-minutes."]}}